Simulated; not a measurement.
{"formula": "Y2Mo3O12", "space_group": "P-42_1m", "property": "point defect", "of": {"defect": "interstitial O"}, "method": {"name": "r²SCAN supercell at one k-point, searched from several starting structures in PBEsol, relaxed in VASP, given its energies by single points in our DFT code, corrected for its size, and set against HSE06's band edges", "program": "VASP 6.6.1 for the supercells' structures, with our DFT code for their energies, our DFT code for the band edges and the permittivity, and pydefect 0.10.1 for the correction", "known_error": "This sort of defect wasn't checked systematically, but donors' levels deeper than 0.1 eV were 0.4 eV from measured ones on average, and anion vacancies' 0.6 eV; formation energies were 0.5 eV off for Schottky and Frenkel pairs, nearly all in halides, and a like calculation of neutral oxygen vacancies was 0.8 eV off. All those tests but the oxygen vacancies' had VASP's energies for the supercells, and not our DFT code's. The cells weren't relaxed again in our DFT code, which would usually change the energies only slightly. A capture's relaxation and emission peak are more sensitive to that."}, "notes": ["Charges from +2 to −2 were calculated, in a supercell of 68 atoms whose images lie 10.4 Å apart. There, at one mean-value k-point, away from Γ, VASP relaxed 18 defect structures with PBEsol, and then, with r²SCAN, the best at each charge that the defect held. A relaxation stops, often at its first step in the second functional, once it is predicted to gain under 4 meV more in the first or 8 meV in the second, and that gain is counted. One that runs out of steps may have up to 50 meV left. The size correction (after Kumagai and Oba) uses a static permittivity of 8.0 to 8.3 by axis.", "The remaining notes are on the crystal's structure and ground state.", "A real form can lie above another if it is made at high pressure or temperature. DFT can also misrank two forms, as r²SCAN puts rutile above anatase, and hcp Co above bcc.", "In a wide-gap oxide of Ti, V, Nb, Ta, Mo or W, the gap in r²SCAN is typically 0 to 15% below the measured edge of absorption, by our tests."], "caution": "The crystal's structure or ground state is in some doubt; see the notes after the results.", "structure": {"cell": {"a": 7.366, "c": 10.569}, "sites": [["Y", "4e", 0.1865, 0.6865, 0.2615], ["Mo", "2a", 0, 0, 0], ["Mo", "4e", 0.2069, 0.7069, 0.6444], ["O", "4e", 0.1946, 0.6946, 0.4789], ["O", "4e", 0.3734, 0.8734, 0.6904], ["O", "8f", 0.0045, 0.225, 0.704], ["O", "8f", 0.0407, 0.8095, 0.0967]], "relaxed_in": "r²SCAN", "starting_structure": "a calculated one from the Materials Project"}, "values": {"host_band_gap_eV": 5.02, "stable_charges": [2, 1, 0, -1, -2], "transition_levels": [{"charges": "+2/+1", "above_valence_band_eV": 0.93, "below_conduction_band_eV": 4.09}, {"charges": "+1/0", "above_valence_band_eV": 1.12, "below_conduction_band_eV": 3.9}, {"charges": "0/-1", "above_valence_band_eV": 3.03, "below_conduction_band_eV": 1.99}, {"charges": "-1/-2", "above_valence_band_eV": 3.18, "below_conduction_band_eV": 1.84}], "formation_energy_with_fermi_level_at_valence_band_top_eV": {"+2": 0.24, "+1": 1.17, "0": 2.29, "-1": 5.32, "-2": 8.51}, "formation_energy_with_fermi_level_in_mid_gap_eV": 2.29, "growth_for_these_energies": {"favours_the_defect": "most", "chemical_potentials_from_elements_at_0_K_eV": {"O": -1.1}, "in_equilibrium_with": ["O₂ gas at 1000 K and 1 bar"]}, "opposite_growth": {"chemical_potentials_from_elements_at_0_K_eV": {"O": -2.36}, "in_equilibrium_with": ["solid Y₂MoO₆ from the Materials Project", "solid MoO₂ from the Materials Project"], "adds_to_formation_energy_eV": 1.26}, "unpaired_electrons": {"+2": 0, "+1": 1, "0": 0, "-1": 1, "-2": 0}, "capture_of_a_carrier": {"charge_before": -1, "captures": "hole", "zero_phonon_line_eV": 3.03, "relaxation_energy_eV": null, "mean_phonon_energy_meV": null, "huang_rhys_factor": null, "classical_barrier_to_nonradiative_capture_eV": null, "emission_peak_if_radiative_eV": null, "emission_width_at_300_K_eV": null}}, "ground_state": {"method": "r²SCAN", "program": "our DFT code", "energy_above_hull_meV_per_atom": 8, "magnetic_order": "none"}, "notes_on_the_results": {"notes": ["Aligned by the mean electrostatic potential, HSE06's valence-band top lies 0.70 eV below r²SCAN's, and its conduction-band bottom 0.36 eV above r²SCAN's, whose gap is 3.96 eV with the supercell's settings. Unless it is said below, a deep level stays put while those edges move, so its depth changes by that edge's shift.", "The formation energies and levels are from single points in our DFT code with r²SCAN, at the same k-point, on the structures that VASP relaxed: the perfect cell's and the defect's at charges of +2, +1, 0, −1 and −2. The elements' energies are our DFT code's too, as the chemical potentials are. The structures, the spins, the orbitals that decide which states count and the relaxation that follows a capture are VASP's. So are r²SCAN's own gap and band edges above, and the energy by which the perfect crystal traps a carrier, which therefore compares only roughly with the energies here.", "At a charge of −2, it has 1 Mo at 1.82 Å and 1 Y at 2.18 Å, and one O atom has moved 1.3 Å away from it. At a charge of −1, with one unpaired electron and 91% of the atoms' spin on two O, it has 1 Mo at 2.04 Å, 1 O at 2.12 Å and 2 Y at 2.48 to 2.62 Å, and one O atom has moved 1.0 Å away from it. At a charge of 0, it has 1 O at 1.53 Å, and one O atom has moved 0.8 Å away from it. At a charge of +1, with one unpaired electron and 81% of the atoms' spin on two O, it has 1 O at 1.39 Å. At a charge of +2, it has 2 O at 1.46 Å.", "From its element at 0 K, whatever else that would form, it costs 1.10 eV less.", "At a charge of −1 the defect can capture a hole from the valence-band top, which frees 3.03 eV. The energy that the atoms then give to phonons is uncertain, since before they move the captured carrier may lie partly in a band, so it isn't given, and nor is what follows from it. Any error in HSE06's gap passes into these energies. The hole is taken from its band's edge, though by this method it first traps itself in this crystal, by 0.69 eV, which would lower the zero-phonon line by as much.", "O₂ is taken as no richer than at 1000 K and 1 bar, and all else is at 0 K. With the Fermi level less than 0.77 eV below the conduction-band bottom its energy is below zero, so it would form until it had pushed the Fermi level back.", "The charges +1 and −1 are stable by 0.10 eV at most, which is within this method's error, so they may not all be stable. Each charge's spin was chosen at a k-point that splits degenerate levels, and in PBEsol unless another came close there, so a higher one may be the true one. Only its likeliest places were calculated, so a lower one may have been missed. Only the nearest neighbours are listed, so longer bonds may be left out. In such a compound of Mo, HSE06's gap may be too wide as well as too narrow, and the levels' depths err with it. The edges' error also passes into the formation energies of charged states, and of those with a shallow or localised carrier.", "The remaining notes are on the crystal's structure and ground state.", "The crystal lies 8 meV per atom above another structure of this formula, one built by analogy with a form of Sm₂Mo₃O₁₂, in space group C2/c."]}, "run_times": {"this_property": ["Our DFT code, r²SCAN single point (34 atoms, 3×3×3 k-mesh): 24 s on 4 vCPUs (Intel Xeon).", "Our DFT code, HSE06 single point with band energies (34 atoms, 8 k-points, bands at 1 k-point): 2.3 min on 16 vCPUs (Intel Xeon).", "Our DFT code, r²SCAN single point with band energies (34 atoms, 32 k-points, bands at 4 k-points): 42 s on 4 vCPUs (Intel Xeon).", "Our DFT code, r²SCAN DFPT Γ-point phonons, permittivity and Born charges with their ground state (34 atoms, 3×3×3 k-mesh, further k-points of its own for the field's response): 1.7 min on 16 vCPUs (AMD EPYC).", "pydefect, finite-size charge corrections, 16 runs: 2 to 4 s each on 4 vCPUs, summing to 41 s.", "Our DFT code, r²SCAN single point, 6 runs (1 k-point): from 32 s (68 atoms) to 84 s (69 atoms, spin-polarised, charged cell) on 4 vCPUs (Intel Xeon), summing to 6.4 min.", "Its runs, timed or not, include those on the perfect crystal, and any on an element, but not those behind its hull of competing phases."]}}